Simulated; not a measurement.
{"formula": "CrSiO2", "space_group": "P2/c", "property": "band gap", "method": {"name": "HSE06, without phonons or spin–orbit coupling", "program": "dft", "known_error": "In our tests HSE06 left no gap in two magnets that are measured to have one of about 1 eV or more."}, "notes": ["The calculation keeps the crystal's symmetry, so it could miss a gap that needs orbitals or charges to order, or atoms to pair.", "The remaining notes are on the crystal's structure and ground state.", "r²SCAN+U can choose the wrong magnetic order, or give one to a crystal that really has none."], "caution": "The crystal's structure or ground state is in some doubt; see the notes after the results.", "structure": {"cell": {"a": 6.19, "b": 2.861, "c": 5.015, "beta": 105.98}, "sites": [["Cr", "2e", 0, 0.2321, 0.25], ["Si", "2f", 0.5, 0.6565, 0.25], ["O", "4g", 0.1807, 0.2725, 0.6424]], "relaxed_in": "r²SCAN+U (U = 1 eV on Cr)", "starting_structure": "a calculated one from the Alexandria database"}, "values": {"band_gap_eV": 0.0, "sizes_of_the_largest_moments_within_atomic_spheres_μB": {"Cr": 2.42}}, "ground_state": {"method": "r²SCAN+U", "program": "dft", "energy_above_hull_meV_per_atom": 615, "band_gap_eV": 0.0, "magnetic_order": "antiferromagnetic"}, "notes_on_the_results": {"notes": ["The remaining notes are on the crystal's structure and ground state.", "The crystal's relaxation began in space group R-3m with 4 atoms in the primitive cell, and didn't keep that symmetry.", "The lowest calculated mixture of competing phases rests on the fitted energy of Cr, with which that metal's compounds are usually off by 0.1 eV for each of its atoms, and seldom by over 0.3. Alloys and other metal-rich compounds of Cr are left out in r²SCAN+U, and one of them might lower the mixture.", "The crystal comes out as a metal with its U, which suits insulators: a U favours moments, and an order of charges or orbitals that would open a gap can be missed."]}, "run_times": {"this_property": ["HSE06 single point with band energies, 2 runs (16 atoms, 90 k-points, bands at 11 k-points, spin-polarised): 5.9 to 7.5 min each on 16 vCPUs (AMD EPYC).", "PBEsol+U single point, 6 runs (16 atoms, 20 k-points, spin-polarised): 7 to 12 s each on 4 vCPUs (AMD EPYC), summing to 50 s.", "PBEsol+U search for the lowest filling of the orbitals (16 atoms, 20 k-points, spin-polarised, light settings): 6 s on 4 vCPUs (AMD EPYC).", "Together these used 3.6 vCPU-hours."]}}